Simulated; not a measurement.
{"formula": "Pd3Pt4Ag2", "space_group": "P3m1", "property": "Bader charges", "method": {"name": "r²SCAN, with Bader's analysis of the density", "program": "our DFT code", "known_error": "In our tests on over 100 crystals, our DFT code's and VASP's mean charges of an element differed by 0.01 e in the median, and by about 0.3 e at most, in perchlorates, where our DFT code's match a calculation with all the electrons."}, "notes": ["Sites are numbered by element in the order of the structure's list, and are given only where an element's atoms differ by 0.05 e or more.", "A Bader charge is not an oxidation state: in a salt it's usually smaller, and in an alloy it also counts how the atoms share the space.", "Our own script averages the atoms' charges, and gives any maximum of the density on a bond between two like atoms of a non-metal or metalloid to those atoms.", "Electrons between the atoms, as in an electride, count as an atom's unless the density has a maximum there.", "The values leave out spin–orbit coupling."], "values": {"mean_charges_e": {"Pd": 0.03, "Pt": -0.1, "Ag": 0.16}, "charges_of_unlike_sites_e": {"Pd1": -0.12, "Pd2": 0.11, "Pd3": 0.11, "Pt1": -0.05, "Pt2": -0.17, "Pt3": -0.15, "Pt4": -0.05}, "mean_basin_volumes_Å3": {"Pd": 14.9, "Pt": 16.5, "Ag": 15.3}}, "structure": {"cell": {"a": 2.749, "c": 21.591}, "sites": [["Pd", "1a", 0, 0, 0], ["Pd", "1a", 0, 0, 0.3436], ["Pd", "1b", "1/3", "2/3", 0.6692], ["Pt", "1a", 0, 0, 0.5613], ["Pt", "1a", 0, 0, 0.7781], ["Pt", "1b", "1/3", "2/3", 0.2351], ["Pt", "1b", "1/3", "2/3", 0.4515], ["Ag", "1b", "1/3", "2/3", 0.1095], ["Ag", "1b", "1/3", "2/3", 0.8902]], "relaxed_in": "r²SCAN", "starting_structure": "a calculated one from the Alexandria database"}, "ground_state": {"method": "r²SCAN", "program": "our DFT code", "energy_above_hull_meV_per_atom": 74, "magnetic_order": "ferrimagnetic", "kind_of_order_is_decided_in_this_method": false}, "notes_on_the_results": {"notes": ["The remaining notes are on the crystal's structure and ground state.", "The magnetic order is undecided, since the lowest states are too close to rank with confidence. Its opposed Pd moments are equal, as in an antiferromagnet, and it counts as ferrimagnetic only because no symmetry relates their sites. DFT often gives a metal weak moments that the real one lacks, so this one's may not be real."]}, "run_times": {"this_property": ["Our DFT code, r²SCAN single point with Bader charges (9 atoms, 882 k-points, spin-polarised): 69 s on 16 vCPUs (Intel Xeon)."]}}